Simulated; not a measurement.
{"material": "amorphous SiO₂/largely crystalline HfO₂ with an oxide layer of Zr, at 3.6×10¹⁴ cations/cm²", "family": "thinner and thicker dipole layers between amorphous silica and largely crystalline hafnia", "design": {"dopant": "Zr", "codopant": null, "share": 50, "cations": 4}, "added_cations_1e14_per_cm2": {"Zr": 3.63}, "method": "Learned potentials made this structure. NEP89 quenched the two films, and PET-MAD relaxed them, and then, with every mass set to 25 u, melted the middle of the stack at 5000 K, held it at 3200 K for 4.5 ps, cooled it to 1400 K in 9 ps and then to 100 K, and relaxed it. r²SCAN at 500 eV (PAW, Γ point, dipole correction) then relaxed it for up to 12 steps, towards 0.12 eV/Å. Atoms tagged 0 stayed where the potentials put them, and those tagged 2 moved as one body. The undoped stacks' and crystalline oxides' values were calculated beforehand in the DFT code, with the same PAW files. A threshold shift is the vacuum step of a blank, which is the same stack with a layer of HfO₂, less this stack's. The blank's layer has as many cations as this one. What HSE06 adds to the blank is taken from a blank with eight. No cell was tested for whether bonds still join the silica to the hafnia.", "check_against_measurements": "At this dose the method failed its check. With La, Al and Y, mean shifts from the blank were 0.165 V off, where predicting no shift gives 0.166, though the three came out in the measured order. From the stack with no layer, which wasn't the check's zero, they were 0.05 V off. The measured values were interpolated or scaled from other doses, and the other elements and quantities are unchecked at this one. No measured shift was compared for Zr.", "limits": "There is no silicon channel, gate metal or fixed charge, and the layer was put at the interface by hand. The potentials have no explicit long-range electrostatics. PET-MAD's energies favour large dipoles more than r²SCAN's do, so it probably exaggerates differences between layers. The slab's free faces can set its gap. The melt's height is fixed by an assumed volume for each oxide, which the added thickness mostly repeats.", "note": "This is one small glass. Its step scatters from glass to glass by 0.6 to 1.2 V, depending on the layer, so only the mean of many is a prediction. A state's shares are as the DFT code divides it among the atoms, and another division would give other shares.", "zero_of_the_shifts": "The blank only adds HfO₂ to HfO₂, which should shift nothing, yet its vacuum step lies 0.21 ± 0.05 V from that of the stack with no layer, for an unknown cause. So the zero of these shifts is unsure by about that much, and those from the blank were mostly more negative than the measured ones. This layer's mean shift is negative from the blank and positive from the stack with no layer, so the calculation doesn't show which way it moves a threshold.", "threshold_shift_of_all_cells_V": {"mean": -0.005, "standard_error": 0.066, "cells": 126, "mean_from_the_stack_with_no_layer": 0.207}, "r2SCAN": {"vacuum_step_hafnia_less_silica_eV": -1.943, "slab_gap_eV": 3.969, "highest_filled_state_shares": {"Si": 0.01, "O": 0.95, "Hf": 0.03, "Zr": 0.01}, "lowest_empty_state_shares": {"Si": 0.0, "O": 0.43, "Hf": 0.57, "Zr": 0.0}, "threshold_shift_V": 0.876, "largest_force_left_eV_per_angstrom": 0.076, "dopants": {"Zr": {"effective_coordination_number": 4.83, "oxygen_bond_angstrom": 2.059, "share_of_its_oxygens_on_Si": 0.43, "share_of_its_oxygens_on_Hf": 0.71}}, "Si_O_Si_bridges": 43, "oxygens_on_one_Si": 10, "O_O_bonds": 0}, "structure_from_the_learned_potentials": {"cell_angstrom": [10.5, 10.5, 28.0], "elements": "Si Si Si O O Si O Si O O O O O Si O Si O Si O O O Si O O Si O O O O O Si Si Si O Si Si O Si O O O O Si O Si O O O O O Si Si O O O Si Si O O O Si O O Si O O O O O O O O Hf O O O Hf O O O O O O O O O O O Hf Hf O O O O Hf O Hf Hf Hf Hf Hf O O O O Hf O Hf O Hf Hf O O O O Hf O O Hf O Hf Hf Hf O O Hf Hf O Hf Hf O O O O Hf O O O O O O O O O O O O O O Zr O Zr Zr O O Zr", "tags": "100000100111101010100010000011111100110000011010001111111110111101101000122212212212222111111221112121211212122211211122211221112212212111221221111111111111", "positions_angstrom": [[3.869, 5.185, 11.283], [4.351, 6.326, 8.925], [2.448, 8.462, 8.077], [2.838, 4.144, 6.236], [7.627, 9.33, 5.379], [5.653, 1.527, 7.826], [5.12, 0.817, 9.144], [7.677, 0.293, 6.073], [6.146, 0.677, 6.507], [0.534, 4.453, 13.177], [6.071, 7.469, 11.86], [3.759, 6.563, 10.418], [4.007, 5.305, 12.886], [7.079, 5.138, 6.179], [7.192, 9.633, 10.881], [1.261, 4.443, 6.486], [2.576, 4.412, 10.551], [0.442, 7.311, 6.427], [4.551, 9.347, 10.711], [1.574, 8.473, 6.693], [0.241, 3.421, 5.685], [9.214, 2.897, 6.002], [7.484, 5.406, 12.653], [8.537, 1.519, 5.342], [8.112, 7.9, 6.009], [5.745, 7.101, 8.767], [7.882, 7.853, 7.63], [10.353, 6.924, 7.878], [0.111, 3.687, 10.553], [3.667, 3.03, 17.19], [0.108, 7.546, 9.382], [8.791, 9.91, 10.653], [6.667, 6.034, 11.35], [0.53, 6.179, 10.164], [7.291, 6.694, 8.619], [4.309, 4.074, 6.915], [5.495, 9.873, 13.01], [5.862, 9.084, 11.618], [3.362, 9.729, 8.424], [4.557, 2.524, 7.227], [8.149, 4.062, 5.617], [8.451, 0.153, 7.491], [8.473, 1.536, 8.359], [9.455, 8.552, 9.965], [3.905, 10.465, 9.739], [7.405, 5.312, 7.771], [1.417, 8.48, 9.324], [3.285, 7.091, 7.991], [7.002, 2.208, 8.429], [9.685, 7.836, 5.574], [4.073, 10.168, 13.793], [7.856, 3.875, 13.318], [7.744, 6.33, 10.145], [1.056, 1.983, 12.256], [6.529, 3.015, 13.491], [9.393, 9.499, 13.688], [2.565, 1.433, 11.976], [8.949, 0.826, 9.805], [2.839, 0.063, 12.814], [4.376, 4.826, 8.35], [0.088, 3.296, 12.137], [5.526, 4.936, 10.916], [9.001, 3.06, 12.522], [1.106, 4.692, 9.761], [0.984, 4.418, 8.106], [2.814, 0.943, 10.431], [3.68, 2.529, 12.424], [9.368, 2.627, 7.599], [9.434, 10.025, 12.139], [7.318, 6.586, 5.444], [1.026, 5.926, 5.849], [5.529, 4.662, 5.989], [1.633, 9.942, 18.509], [3.783, 6.337, 20.835], [6.271, 1.09, 22.594], [3.784, 9.836, 20.837], [5.468, 4.179, 17.149], [6.313, 6.337, 20.637], [1.066, 6.333, 20.658], [2.159, 7.864, 18.521], [6.27, 4.588, 22.592], [3.471, 1.083, 22.655], [8.75, 2.278, 16.229], [8.71, 8.084, 22.658], [1.025, 4.583, 22.614], [6.27, 8.093, 22.587], [9.04, 2.83, 20.843], [8.359, 10.39, 14.581], [6.063, 9.686, 18.453], [1.316, 5.164, 14.838], [5.617, 10.166, 16.573], [7.298, 4.164, 17.953], [8.407, 4.56, 14.73], [6.312, 9.844, 20.633], [2.322, 6.334, 22.238], [7.723, 0.314, 17.788], [0.597, 6.385, 18.111], [7.604, 6.247, 18.606], [10.158, 1.082, 21.138], [8.976, 4.139, 16.736], [7.563, 9.835, 22.222], [0.657, 6.957, 16.207], [1.067, 9.835, 20.657], [5.805, 2.359, 16.158], [10.343, 0.633, 19.054], [2.322, 2.832, 22.238], [4.455, 4.508, 19.039], [10.155, 4.581, 21.14], [7.598, 8.293, 18.588], [7.563, 6.334, 22.225], [2.322, 9.834, 22.238], [9.04, 9.832, 20.841], [10.123, 7.964, 19.075], [4.992, 0.868, 18.866], [6.315, 2.833, 20.635], [2.743, 3.25, 18.931], [5.359, 4.877, 15.262], [4.788, 8.22, 19.044], [7.563, 2.831, 22.224], [3.47, 8.084, 22.654], [4.902, 4.586, 21.118], [4.203, 6.584, 14.601], [3.774, 6.57, 18.402], [1.067, 2.828, 20.656], [3.786, 2.835, 20.839], [9.238, 9.665, 18.336], [4.087, 1.007, 16.94], [2.461, 1.285, 18.542], [4.9, 8.088, 21.116], [4.903, 1.086, 21.118], [3.499, 6.53, 16.47], [1.026, 8.085, 22.615], [8.709, 4.581, 22.656], [9.549, 5.137, 18.724], [10.156, 8.084, 21.14], [4.175, 1.033, 14.747], [0.246, 9.526, 17.062], [2.151, 6.879, 14.206], [1.027, 1.086, 22.615], [8.713, 1.08, 22.656], [2.086, 5.109, 18.576], [9.04, 6.334, 20.846], [3.469, 4.586, 22.653], [2.875, 4.042, 14.876], [8.329, 6.311, 16.662], [2.761, 9.957, 16.768], [0.401, 4.471, 16.523], [6.015, 7.422, 14.723], [8.861, 7.948, 13.811], [7.342, 0.978, 15.892], [3.647, 8.796, 14.544], [1.656, 8.578, 15.456], [4.533, 3.15, 14.128], [5.782, 6.187, 17.783], [0.409, 9.486, 14.271], [7.735, 6.637, 14.716]]}, "structure_after_r2SCAN": {"cell_angstrom": [10.5, 10.5, 28.0], "elements": "Si Si Si O O Si O Si O O O O O Si O Si O Si O O O Si O O Si O O O O O Si Si Si O Si Si O Si O O O O Si O Si O O O O O Si Si O O O Si Si O O O Si O O Si O O O O O O O O Hf O O O Hf O O O O O O O O O O O Hf Hf O O O O Hf O Hf Hf Hf Hf Hf O O O O Hf O Hf O Hf Hf O O O O Hf O O Hf O Hf Hf Hf O O Hf Hf O Hf Hf O O O O Hf O O O O O O O O O O O O O O Zr O Zr Zr O O Zr", "tags": "100000100111101010100010000011111100110000011010001111111110111101101000122212212212222111111221112121211212122211211122211221112212212111221221111111111111", "positions_angstrom": [[3.884, 5.084, 11.192], [4.351, 6.326, 8.925], [2.448, 8.462, 8.077], [2.838, 4.144, 6.236], [7.627, 9.33, 5.379], [5.653, 1.527, 7.826], [5.13, 0.818, 9.152], [7.677, 0.293, 6.073], [6.146, 0.677, 6.507], [0.473, 4.306, 13.062], [6.049, 7.359, 11.824], [3.751, 6.511, 10.421], [4.068, 5.122, 12.788], [7.079, 5.138, 6.179], [7.182, 9.518, 10.803], [1.261, 4.443, 6.486], [2.571, 4.34, 10.499], [0.442, 7.311, 6.427], [4.557, 9.279, 10.654], [1.574, 8.473, 6.693], [0.241, 3.421, 5.685], [9.214, 2.897, 6.002], [7.439, 5.23, 12.576], [8.537, 1.519, 5.342], [8.112, 7.9, 6.009], [5.745, 7.101, 8.767], [7.882, 7.853, 7.63], [10.353, 6.924, 7.878], [0.102, 3.595, 10.466], [3.614, 2.794, 17.0], [0.126, 7.508, 9.386], [8.773, 9.855, 10.604], [6.66, 5.936, 11.289], [0.527, 6.132, 10.167], [7.291, 6.694, 8.619], [4.309, 4.074, 6.915], [5.491, 9.766, 12.945], [5.862, 8.978, 11.552], [3.362, 9.729, 8.424], [4.557, 2.524, 7.227], [8.149, 4.062, 5.617], [8.451, 0.153, 7.491], [8.473, 1.536, 8.359], [9.461, 8.513, 9.928], [3.927, 10.437, 9.722], [7.405, 5.312, 7.771], [1.435, 8.44, 9.336], [3.285, 7.091, 7.991], [7.002, 2.208, 8.429], [9.685, 7.836, 5.574], [4.024, 9.99, 13.667], [7.809, 3.676, 13.193], [7.757, 6.296, 10.13], [1.005, 1.835, 12.172], [6.5, 2.786, 13.344], [9.383, 9.263, 13.585], [2.513, 1.285, 11.902], [8.927, 0.797, 9.803], [2.79, -0.118, 12.69], [4.376, 4.826, 8.35], [0.045, 3.146, 12.026], [5.53, 4.859, 10.792], [8.959, 2.892, 12.381], [1.097, 4.65, 9.743], [0.984, 4.418, 8.106], [2.769, 0.867, 10.353], [3.643, 2.358, 12.336], [9.368, 2.627, 7.599], [9.378, 9.939, 12.105], [7.318, 6.586, 5.444], [1.026, 5.926, 5.849], [5.529, 4.662, 5.989], [1.553, 9.682, 18.313], [3.683, 6.071, 20.615], [6.17, 0.825, 22.374], [3.683, 9.571, 20.617], [5.437, 3.944, 16.987], [6.212, 6.072, 20.418], [0.965, 6.067, 20.439], [2.069, 7.594, 18.308], [6.169, 4.323, 22.372], [3.371, 0.818, 22.435], [8.708, 1.995, 16.09], [8.61, 7.819, 22.438], [0.925, 4.318, 22.395], [6.17, 7.828, 22.368], [8.939, 2.564, 20.623], [8.346, 10.064, 14.555], [5.981, 9.427, 18.242], [1.303, 4.971, 14.706], [5.542, 9.947, 16.377], [7.266, 3.928, 17.775], [8.349, 4.308, 14.626], [6.212, 9.578, 20.414], [2.222, 6.068, 22.018], [7.639, 0.062, 17.615], [0.524, 6.11, 17.909], [7.566, 5.995, 18.438], [10.057, 0.816, 20.918], [8.964, 3.842, 16.601], [7.463, 9.57, 22.002], [0.639, 6.69, 16.0], [0.966, 9.57, 20.437], [5.755, 2.147, 15.977], [10.252, 0.349, 18.832], [2.221, 2.567, 22.018], [4.386, 4.251, 18.838], [10.054, 4.316, 20.92], [7.504, 8.043, 18.387], [7.463, 6.069, 22.005], [2.222, 9.569, 22.019], [8.939, 9.567, 20.621], [10.004, 7.669, 18.854], [4.899, 0.608, 18.678], [6.214, 2.568, 20.415], [2.659, 3.0, 18.71], [5.353, 4.669, 15.119], [4.691, 7.976, 18.832], [7.462, 2.566, 22.004], [3.37, 7.818, 22.434], [4.801, 4.321, 20.899], [4.221, 6.39, 14.455], [3.709, 6.314, 18.215], [0.967, 2.563, 20.436], [3.685, 2.57, 20.619], [9.157, 9.389, 18.089], [3.995, 0.772, 16.772], [2.362, 1.042, 18.331], [4.8, 7.822, 20.896], [4.802, 0.821, 20.898], [3.451, 6.288, 16.294], [0.926, 7.82, 22.395], [8.609, 4.316, 22.436], [9.536, 4.801, 18.598], [10.055, 7.819, 20.92], [4.083, 0.843, 14.625], [0.198, 9.232, 16.86], [2.174, 6.662, 14.035], [0.926, 0.82, 22.395], [8.612, 0.815, 22.437], [2.023, 4.863, 18.396], [8.94, 6.068, 20.626], [3.369, 4.32, 22.433], [2.862, 3.859, 14.723], [8.384, 6.072, 16.546], [2.711, 9.699, 16.605], [0.378, 4.218, 16.377], [6.048, 7.209, 14.642], [8.879, 7.699, 13.636], [7.264, 0.741, 15.726], [3.64, 8.594, 14.39], [1.65, 8.326, 15.286], [4.522, 2.947, 14.019], [5.743, 5.938, 17.624], [0.413, 9.257, 14.117], [7.758, 6.417, 14.602]]}, "run_times": ["melt and quench of 2 cells with the learned potential PET-MAD, 64 runs (156 atoms): 1,876 to 5,556 s each on 4 vCPUs (AMD EPYC, Intel Xeon).", "r²SCAN relaxation, 128 runs (156 atoms): 100 to 693 s each on 16 vCPUs (AMD EPYC, Intel Xeon).", "HSE06 single point, 4 runs (156 atoms): 367 to 879 s each on 16 vCPUs (AMD EPYC, Intel Xeon)."]}